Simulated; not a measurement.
{"formula": "LiAsF6·H2O", "space_group": "Imma", "property": "elastic stiffness", "method": {"name": "r²SCAN, from the stresses under strains of about 1% with the atoms relaxed, at 0 K", "program": "dft", "known_error": "In our tests of r²SCAN on semiconductors and insulators without moments, the bulk modulus was typically 6% from the measured one (167 crystals), and the shear modulus 4%, mostly too high (57)."}, "notes": ["The constants are the independent ones, in Voigt's notation, with x along a and y in the plane of a and b.", "The first three moduli are a polycrystal's, as Hill's means of Reuss's and Voigt's bounds, and they give the sound speeds and the Debye temperature. The hydrostatic bulk modulus is a single crystal's, in the limit of zero pressure. The minimum conductivity is Cahill's estimate of what vibrations alone would carry in the same solid fully disordered, at high temperature, and isn't the crystal's.", "An elastically stable crystal can still have unstable vibrations.", "The remaining notes are on the crystal's structure and ground state.", "The gap of a halide in r²SCAN is typically 25 to 35% too narrow, by our tests."], "structure": {"cell": {"a": 7.406, "b": 10.491, "c": 6.129}, "sites": [["Li", "4c", 0.25, 0.25, 0.25], ["H", "8h", 0, 0.1766, 0.5143], ["As", "4a", 0, 0, 0], ["O", "4e", 0, 0.25, 0.4181], ["F", "8h", 0, 0.0293, 0.7221], ["F", "16j", 0.1663, 0.1157, 0.035]], "relaxed_in": "r²SCAN", "starting_structure": "a calculated one from the Materials Project"}, "values": {"bulk_modulus_GPa": 25.0, "shear_modulus_GPa": 17.3, "young_modulus_GPa": 42.2, "poisson_ratio": 0.22, "elastically_stable": true, "elastic_constants_GPa": {"C11": 50.0, "C12": 17.7, "C13": 11.0, "C22": 66.1, "C23": 13.5, "C33": 34.6, "C44": 16.4, "C55": 15.4, "C66": 20.2}, "density_g_per_cm3": 2.98, "hydrostatic_bulk_modulus_GPa": 23.9, "bulk_modulus_bounds_GPa": [23.9, 26.1], "shear_modulus_bounds_GPa": [17.0, 17.6], "universal_anisotropy_index": 0.27, "bulk_over_shear_modulus": 1.44, "young_moduli_along_x_y_z_GPa": [43.5, 57.0, 30.6], "linear_compressibilities_along_x_y_z_per_TPa": [12.6, 7.25, 22.1], "longitudinal_sound_speed_km_per_s": 4.02, "transverse_sound_speed_km_per_s": 2.41, "mean_sound_speed_km_per_s": 2.67, "debye_temperature_K": 359, "minimum_lattice_thermal_conductivity_W_per_m_K": 1.0}, "ground_state": {"method": "r²SCAN", "program": "dft", "energy_above_hull_meV_per_atom": 0, "magnetic_order": "none"}, "run_times": {"this_property": ["r²SCAN relaxation in a fixed cell for the elastic constants, 7 runs (22 atoms, 75 k-points): from 11 s (2 steps) to 16 s (6 steps) on 16 vCPUs (AMD EPYC), summing to 96 s."]}}